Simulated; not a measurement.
{"formula": "Ca2ZnWN4", "space_group": "Pmn2_1", "property": "electronic permittivity and Born charges", "method": {"name": "HSE06 perturbation theory, with the ions held, on the structure from r²SCAN", "program": "dft", "known_error": "In our tests of HSE06 on 19 crystals without moments, the electronic permittivity was typically 2% from the measured one, and at worst 35% too low."}, "notes": ["The indices and the reflectance, at normal incidence, hold well below the gap and above the vibrations, and the polarisability is by Clausius and Mossotti's relation. A single permittivity is a mean over directions, and the single index and the reflectance follow from the mean electronic permittivity. The principal indices are listed lowest first, and the birefringence is their spread.", "Tensors have x along a and y in the plane of a and b, and a Born tensor is that of the atom at its site's listed position, with a row for each direction of the field. An element's sites are numbered in the structure's order.", "The structure's stability wasn't tested in HSE06.", "The values leave out spin–orbit coupling.", "The remaining notes are on the crystal's structure and ground state.", "The gap in r²SCAN is typically 20 to 30% too narrow, by our tests."], "caution": "The crystal's structure or ground state is in some doubt; see the notes after the results.", "structure": {"cell": {"a": 6.98, "b": 6.327, "c": 5.475}, "sites": [["Ca", "4b", 0.2477, 0.1827, 0], ["Zn", "2a", 0, 0.3376, 0.4849], ["W", "2a", 0, 0.6608, 0.9805], ["N", "2a", 0, 0.3963, 0.1231], ["N", "2a", 0, 0.6231, 0.6468], ["N", "4b", 0.2292, 0.8104, 0.0544]], "relaxed_in": "r²SCAN", "starting_structure": "a calculated one from the Alexandria database"}, "values": {"electronic_permittivity": 4.9, "refractive_index": 2.21, "principal_refractive_indices": [2.126, 2.219, 2.295], "birefringence": 0.169, "reflectance_below_the_gap": 0.143, "electronic_polarisability_Å3_per_formula_unit": 16.3, "electronic_permittivity_tensor": [[5.27, 0, 0], [0, 4.52, 0], [0, 0, 4.93]], "born_charges_e": [{"site": "Ca", "mean": 2.34, "tensor": [[2.02, 0.21, -0.07], [-0.16, 2.64, 0.13], [0.25, 0.31, 2.35]]}, {"site": "Zn", "mean": 2.24, "tensor": [[2.99, 0, 0], [0, 1.48, -0.15], [0, 0.54, 2.26]]}, {"site": "W", "mean": 3.37, "tensor": [[3.9, 0, 0], [0, 2.7, -0.15], [0, -0.59, 3.51]]}, {"site": "N1", "mean": -2.44, "tensor": [[-1.66, 0, 0], [0, -3.33, 0.79], [0, 1.38, -2.34]]}, {"site": "N2", "mean": -2.46, "tensor": [[-1.59, 0, 0], [0, -1.33, -0.28], [0, -0.3, -4.45]]}, {"site": "N3", "mean": -2.69, "tensor": [[-3.84, -1.25, -0.53], [-0.74, -2.39, -0.25], [-0.43, -0.29, -1.84]]}]}, "ground_state": {"method": "r²SCAN", "program": "dft", "energy_above_hull_meV_per_atom": 58, "magnetic_order": "none"}, "notes_on_the_results": {"notes": ["The remaining notes are on the crystal's structure and ground state.", "In a separate calculation of its elastic constants at 0 K, a strain lowered the structure's energy, so it came out mechanically unstable. These values are for it undistorted.", "The crystal lies 58 meV per atom above another structure of this formula, one from our own calculations in space group P2_1/m."]}, "run_times": {"this_property": ["HSE06 single point (16 atoms, 24 k-points): 11 s on 16 vCPUs (AMD EPYC).", "HSE06 DFPT permittivity and Born charges with their ground state (16 atoms, 24 k-points, further k-points of its own for the field's response): 64 s on 16 vCPUs (AMD EPYC).", "Together these used 20 vCPU-minutes."]}}